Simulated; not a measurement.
{"series": "Core levels after a step on hydroxylated α-Al₂O₃(0001), with 5.1 terminal OH and 5.1 bridging OH per nm²: a precursor of Si binds at O–H and loses NMe₂ as HNMe₂", "what_changes": "the rest of the precursor", "about": "These values are gathered from the members' own records, and the series may have further members that aren't given here. A pair of members is compared in the methods that have both. The methods disagree on it if two put it in opposite orders, each by more than any stated margin, and it's otherwise too close to tell if one is within that margin. Signs are counted likewise. A percentage is null where the mean size is within the margin. Agreement between methods doesn't show that they're right.", "quantities": [{"quantity": "Si 2p3/2 binding energy from the clean face's vacuum level, in eV", "methods_and_checks": ["Plane-wave PAW DFT in VASP 6.6.1, as the difference of total energies with and without a core hole, corrected on a surface for the hole's periodic images. Each functional takes the same structure, which r²SCAN+rVV10 in our DFT code relaxed, mostly from a learned potential's proposal. Each element's binding energies are tied to one measured line, so the functionals' agreement on their size shows little, and it's their changes between members that test them. The runs have a frozen core, and on our test molecules r²SCAN's 2p shifts of Al, Si, P and S were on average 6 to 7% larger than all-electron PySCF's, by up to 0.6 eV, and some metals' were off by as large a share or more. A small shift whose initial- and final-state parts nearly cancel can be off by a larger one. A member with unlike atoms of an element gives the sort that its note names. Unless the quantity names an element, that atom can be of another element from one member to the next, as the one that binds comes first. Outside metals each face has its own zero, its vacuum level, so a change of binding energy between faces includes that of their potentials, and spectra wouldn't show it as it stands. Members can differ in their site and coverage, and their own records have the known errors."], "members": [{"member": "SiH(NMe₂)₃", "note": "2p3/2 of Si in C4H13N2Si, bonded to H and 2 N, and to O of the surface; its sort is unchecked against measurements", "r²SCAN": 106.57, "HSE06": 106.63, "PBEsol": 106.42}, {"member": "SiMe₃(NMe₂)", "note": "2p3/2 of Si in C3H9Si, bonded to 3 C, and to O of the surface; its sort is unchecked against measurements", "r²SCAN": 105.73, "HSE06": 105.75, "PBEsol": 105.65}], "agreement": {"margin": 0.1, "all methods": {"on_each_member's_sign": {"agree": 2, "disagree": 0}, "on_each_pair's_order": {"agree": 1, "disagree": 0}}, "HSE06 against r²SCAN": {"on_each_member's_sign": {"agree": 2, "disagree": 0}, "on_each_pair's_order": {"agree": 1, "disagree": 0}, "mean_difference": 0.04, "mean_absolute_difference_as_percent_of_the_mean_size": 0.0, "mean_absolute_difference_in_changes_between_members_as_percent_of_their_mean_size": 4.8}, "PBEsol against r²SCAN": {"on_each_member's_sign": {"agree": 2, "disagree": 0}, "on_each_pair's_order": {"agree": 1, "disagree": 0}, "mean_difference": -0.115, "mean_absolute_difference_as_percent_of_the_mean_size": 0.1, "mean_absolute_difference_in_changes_between_members_as_percent_of_their_mean_size": 8.3}}}, {"quantity": "C 1s binding energy from the clean face's vacuum level, in eV", "methods_and_checks": ["Plane-wave PAW DFT in VASP 6.6.1, as the difference of total energies with and without a core hole, corrected on a surface for the hole's periodic images. Each functional takes the same structure, which r²SCAN+rVV10 in our DFT code relaxed, mostly from a learned potential's proposal. Each element's binding energies are tied to one measured line, so the functionals' agreement on their size shows little, and it's their changes between members that test them. The runs have a frozen core, and on our test molecules r²SCAN's 2p shifts of Al, Si, P and S were on average 6 to 7% larger than all-electron PySCF's, by up to 0.6 eV, and some metals' were off by as large a share or more. A small shift whose initial- and final-state parts nearly cancel can be off by a larger one. A member with unlike atoms of an element gives the sort that its note names. Unless the quantity names an element, that atom can be of another element from one member to the next, as the one that binds comes first. Outside metals each face has its own zero, its vacuum level, so a change of binding energy between faces includes that of their potentials, and spectra wouldn't show it as it stands. Members can differ in their site and coverage, and their own records have the known errors."], "members": [{"member": "SiH(NMe₂)₃", "note": "1s of C in C4H13N2Si, bonded to 3 H and N; its sort is unchecked against measurements", "r²SCAN": 290.7, "HSE06": 290.74, "PBEsol": 290.6}, {"member": "SiMe₃(NMe₂)", "note": "1s of C in C3H9Si, bonded to 3 H and Si; its sort is unchecked against measurements", "r²SCAN": 289.27, "HSE06": 289.31, "PBEsol": 289.27}], "agreement": {"margin": 0.1, "all methods": {"on_each_member's_sign": {"agree": 2, "disagree": 0}, "on_each_pair's_order": {"agree": 1, "disagree": 0}}, "HSE06 against r²SCAN": {"on_each_member's_sign": {"agree": 2, "disagree": 0}, "on_each_pair's_order": {"agree": 1, "disagree": 0}, "mean_difference": 0.04, "mean_absolute_difference_as_percent_of_the_mean_size": 0.0, "mean_absolute_difference_in_changes_between_members_as_percent_of_their_mean_size": 0.0}, "PBEsol against r²SCAN": {"on_each_member's_sign": {"agree": 2, "disagree": 0}, "on_each_pair's_order": {"agree": 1, "disagree": 0}, "mean_difference": -0.05, "mean_absolute_difference_as_percent_of_the_mean_size": 0.0, "mean_absolute_difference_in_changes_between_members_as_percent_of_their_mean_size": 7.0}}}, {"quantity": "shift from the substrate's own line, of a surface atom that the species has changed, in eV", "methods_and_checks": ["Plane-wave PAW DFT in VASP 6.6.1, as the difference of total energies with and without a core hole, corrected on a surface for the hole's periodic images. Each functional takes the same structure, which r²SCAN+rVV10 in our DFT code relaxed, mostly from a learned potential's proposal. Each element's binding energies are tied to one measured line, so the functionals' agreement on their size shows little, and it's their changes between members that test them. The runs have a frozen core, and on our test molecules r²SCAN's 2p shifts of Al, Si, P and S were on average 6 to 7% larger than all-electron PySCF's, by up to 0.6 eV, and some metals' were off by as large a share or more. A small shift whose initial- and final-state parts nearly cancel can be off by a larger one. A member with unlike atoms of an element gives the sort that its note names. Unless the quantity names an element, that atom can be of another element from one member to the next, as the one that binds comes first. Outside metals each face has its own zero, its vacuum level, so a change of binding energy between faces includes that of their potentials, and spectra wouldn't show it as it stands. Members can differ in their site and coverage, and their own records have the known errors."], "members": [{"member": "SiH(NMe₂)₃", "note": "1s of surface O bonded to Al, and to Si of the species; its sort is unchecked against measurements", "r²SCAN": 0.02, "HSE06": 0.01, "PBEsol": 0.03}, {"member": "SiMe₃(NMe₂)", "note": "1s of surface O bonded to Al, and to Si of the species; its sort is unchecked against measurements", "r²SCAN": -0.47, "HSE06": -0.5, "PBEsol": -0.47}], "agreement": {"margin": 0.1, "all methods": {"on_each_member's_sign": {"agree": 1, "disagree": 0, "too_close_to_tell": 1}, "on_each_pair's_order": {"agree": 1, "disagree": 0}}, "HSE06 against r²SCAN": {"on_each_member's_sign": {"agree": 1, "disagree": 0, "too_close_to_tell": 1}, "on_each_pair's_order": {"agree": 1, "disagree": 0}, "mean_difference": -0.02, "mean_absolute_difference_as_percent_of_the_mean_size": 8.2, "mean_absolute_difference_in_changes_between_members_as_percent_of_their_mean_size": 4.1}, "PBEsol against r²SCAN": {"on_each_member's_sign": {"agree": 1, "disagree": 0, "too_close_to_tell": 1}, "on_each_pair's_order": {"agree": 1, "disagree": 0}, "mean_difference": 0.005, "mean_absolute_difference_as_percent_of_the_mean_size": 2.0, "mean_absolute_difference_in_changes_between_members_as_percent_of_their_mean_size": 2.0}}}]}